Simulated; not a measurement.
{"formula": "Rb3Au3Sb2", "space_group": "R-3m", "property": "relaxed structure and formation energy", "method": {"name": "r²SCAN+rVV10", "program": "our DFT code", "known_error": "On compounds with a large volume per atom in our tests, it missed measured formation enthalpies by 0.06 eV per atom and volumes by 1.7% on average. Its competing phases and elements may have used one too. Put on one zero, their energies agreed within 0.13 meV per atom in nine of ten, but about one magnetic run in fifty ended in another state."}, "notes": ["A learned potential took the relaxation's first steps, and DFT finished it. No distortion of lower symmetry was looked for, except any that an order of spins or orbitals brings, so the crystal may be unstable against one.", "The values with spin–orbit coupling rest on a further run, with no atom moved. All the others leave it out. In our tests on six compounds, our DFT code and VASP differed by 0.01 eV per atom on average in the coupling's effect on the formation energy.", "The hull is built from a list of measured and predicted phases of these elements, in the same method. Most of those were relaxed by a learned potential and then loosely by DFT, which in a few left the potential's cell as it was.", "In our tests the cohesive energies of 22 transition metals missed by 0.4 eV per atom on average, and a compound carries its elements' errors in proportion.", "A label such as Rb1 counts that element's sites, in the structure's order.", "The formation energy is relative to bcc Rb, fcc Au and rhombohedral Sb.", "Our list of phases has no other structure of this formula, so none was compared.", "The gap in r²SCAN+rVV10 is typically 20 to 30% too narrow, by our tests."], "structure": {"cell": {"a": 6.406, "c": 21.78}, "sites": [["Rb", "3a", 0, 0, 0], ["Rb", "6c", 0, 0, 0.4198], ["Au", "9d", 0.5, 0, 0.5], ["Sb", "6c", 0, 0, 0.255]], "relaxed_in": "r²SCAN+rVV10", "before_relaxation": {"source": "a measured one from the Crystallography Open Database", "space_group": "R-3m", "cell": {"a": 6.443, "c": 21.69}, "sites": [["Rb", "3a", 0, 0, 0], ["Rb", "6c", 0, 0, 0.4187], ["Au", "9d", 0.5, 0, 0.5], ["Sb", "6c", 0, 0, 0.2529]]}}, "values": {"formation_energy_eV_per_atom": -0.511, "energy_above_hull_meV_per_atom": 0, "cohesive_energy_eV_per_atom": 2.95, "band_gap_eV": 1.28, "gap_is_direct": false, "least_direct_gap_eV": 1.44, "density_g_per_cm3": 7.02, "volume_Å3_per_atom": 32.25, "magnetic_order": "none", "formation_energy_with_spin_orbit_eV_per_atom": -0.498, "band_gap_with_spin_orbit_eV": 1.19, "least_direct_gap_with_spin_orbit_eV": 1.3, "dimensions_of_bonding": 3, "is_polar": false, "nearest_neighbours_Å": {"Au–Sb": 2.67, "Rb–Rb": 3.49, "Rb–Sb": 3.59}, "neighbours": {"Rb1": "6 Sb at 4.07 Å, 6 Au at 4.07 Å and 6 Rb at 4.15 Å", "Rb2": "4 Rb (1 at 3.49 and 3 at 4.15 Å), 4 Sb (1 at 3.59 and 3 at 3.70 Å) and 6 Au at 3.65 Å", "Au": "2 Sb at 2.67 Å (180° apart), 4 Au at 3.20 Å and 6 Rb (4 at 3.65 and 2 at 4.07 Å)", "Sb": "3 Au at 2.67 Å and 7 Rb (1 at 3.59, 3 at 3.70 and 3 at 4.07 Å)"}, "lowest_mixture_of_other_formulas": [{"formula": "Rb2Au3Sb2", "space_group": "C2/m", "share_of_atoms": 0.477, "formation_energy_eV_per_atom": -0.424, "structure_is_from": "Alexandria"}, {"formula": "Rb2AuSb", "space_group": "Cmcm", "share_of_atoms": 0.455, "formation_energy_eV_per_atom": -0.575, "structure_is_by_analogy": true}, {"formula": "RbAu5", "space_group": "P6/mmm", "share_of_atoms": 0.068, "formation_energy_eV_per_atom": -0.181, "structure_is_from": "the Materials Project"}], "energy_above_that_mixture_meV_per_atom": -35}, "measured": ["Measured at an unlisted temperature: a = 6.443 Å and c = 21.690 Å (Müller and Zachwieja, Zeitschrift für anorganische und allgemeine Chemie, 1996; COD 1510512). The relaxed volume is 0.7% smaller. In the measured cell, the relaxed fractional coordinates put every atom within 0.05 Å of its measured place.", "Measured: volume 32.49 Å³/atom (diffraction)."], "notes_on_the_results": {"notes": ["The relaxed crystal is itself among the listed phases, one from the Materials Project, and the Materials Project or the COD lists a sample in its space group.", "No moments survive from a start with parallel spins.", "The band gap is indirect, from a point near k = (0.14, 0.43, 1) to the zone-boundary point k = (0, 0, 1.5). The least direct gap lies at the zone-boundary point k = (0, 0.5, 1). Here k is in the reciprocal axes of the conventional cell."]}, "run_times": {"relaxation_and_ground_state": ["Our DFT code, r²SCAN+rVV10 single point, 3 runs (8 atoms): from 6 s (25 k-points) to 9 s (196 k-points) on 4 vCPUs (AMD EPYC), summing to 22 s.", "Our DFT code, r²SCAN+rVV10 relaxation (8 atoms, 50 k-points, 5 steps): 12 s on 4 vCPUs (AMD EPYC).", "Our DFT code, r²SCAN+rVV10 single point with band energies, 2 runs (8 atoms, 50 k-points): 12 s (bands at 35 k-points) and 14 s (bands at 49 k-points) on 4 vCPUs (AMD EPYC).", "Our DFT code, r²SCAN+rVV10+SOC single point with band energies (8 atoms, 25 k-points, bands at 10 k-points): 7 s on 16 vCPUs (AMD EPYC).", "Together these used 5.9 vCPU-minutes."]}}